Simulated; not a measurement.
{"formula": "CaCu6Ga2", "space_group": "P4/mmm", "property": "Bader charges", "method": {"name": "r²SCAN, with Bader's analysis of the density", "program": "our DFT code", "known_error": "In our tests on over 100 crystals, our DFT code's and VASP's mean charges of an element differed by 0.01 e in the median, and by about 0.3 e at most, in perchlorates, where our DFT code's match a calculation with all the electrons."}, "notes": ["Sites are numbered by element in the order of the structure's list, and are given only where an element's atoms differ by 0.05 e or more.", "A Bader charge is not an oxidation state: in a salt it's usually smaller, and in an alloy it also counts how the atoms share the space.", "Our own script averages the atoms' charges, and gives any maximum of the density on a bond between two like atoms of a non-metal or metalloid to those atoms.", "Electrons between the atoms, as in an electride, count as an atom's unless the density has a maximum there."], "values": {"mean_charges_e": {"Ca": 1.4, "Cu": -0.13, "Ga": -0.3}, "charges_of_unlike_sites_e": {"Cu1": -0.03, "Cu2": -0.02, "Cu3": -0.19}, "mean_basin_volumes_Å3": {"Ca": 13.8, "Cu": 13.5, "Ga": 19.1}}, "structure": {"cell": {"a": 4.09, "c": 7.961}, "sites": [["Ca", "1a", 0, 0, 0], ["Cu", "1b", 0, 0, 0.5], ["Cu", "1d", 0.5, 0.5, 0.5], ["Cu", "4i", 0, 0.5, 0.325], ["Ga", "2h", 0.5, 0.5, 0.1598]], "relaxed_in": "r²SCAN", "starting_structure": "a calculated one from the Alexandria database"}, "ground_state": {"method": "r²SCAN", "program": "our DFT code", "energy_above_hull_meV_per_atom": 41, "magnetic_order": "none"}, "run_times": {"this_property": ["Our DFT code, r²SCAN single point with Bader charges (9 atoms, 648 k-points): 35 s on 4 vCPUs (AMD EPYC)."]}}